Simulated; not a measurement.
{"formula": "Cu3Al2(SeO3)6", "space_group": "P2_1/c", "property": "Bader charges", "method": {"name": "r²SCAN+U (U = 3 eV on Cu), with Bader's analysis of the density", "program": "our DFT code", "known_error": "In our tests on over 100 crystals, our DFT code's and VASP's mean charges of an element differed by 0.01 e in the median, and by about 0.3 e at most, in perchlorates, where our DFT code's match a calculation with all the electrons."}, "notes": ["Sites are numbered by element in the order of the structure's list, and are given only where an element's atoms differ by 0.05 e or more.", "A Bader charge is not an oxidation state: in a salt it's usually smaller, and in an alloy it also counts how the atoms share the space.", "Our own script averages the atoms' charges, and gives any maximum of the density on a bond between two like atoms of a non-metal or metalloid to those atoms.", "The remaining notes are on the crystal's structure and ground state.", "In our tests on ten oxides and oxychlorides of divalent Cu, the gap in r²SCAN with a U missed measured ones by 0.4 eV on average, and was from 1.0 too narrow to 0.4 too wide.", "r²SCAN+U can choose the wrong magnetic order, or give one to a crystal that really has none."], "values": {"mean_charges_e": {"Cu": 1.28, "Al": 2.6, "Se": 2.12, "O": -1.21}, "charges_of_unlike_sites_e": {"O1": -1.11, "O2": -1.09, "O3": -1.14, "O4": -1.22, "O5": -1.25, "O6": -1.23, "O7": -1.28, "O8": -1.27, "O9": -1.3}, "mean_basin_volumes_Å3": {"Cu": 10.3, "Al": 3.3, "Se": 14.6, "O": 13.7}}, "structure": {"cell": {"a": 12.135, "b": 8.129, "c": 7.571, "beta": 96.08}, "sites": [["Cu", "2a", 0, 0, 0], ["Cu", "4e", 0.1226, 0.1186, 0.3727], ["Al", "4e", 0.3261, 0.5054, 0.1362], ["Se", "4e", 0.1077, 0.6868, 0.1881], ["Se", "4e", 0.2896, 0.0986, 0.0512], ["Se", "4e", 0.4567, 0.7013, 0.8705], ["O", "4e", -0.0005, 0.2357, 0.9608], ["O", "4e", 0.0178, 0.5316, 0.2418], ["O", "4e", 0.1788, 0.0327, 0.1496], ["O", "4e", 0.1821, 0.5934, 0.04], ["O", "4e", 0.2506, 0.0249, 0.845], ["O", "4e", 0.2539, 0.1941, 0.5183], ["O", "4e", 0.3687, 0.7224, 0.2003], ["O", "4e", 0.3834, 0.5319, 0.9194], ["O", "4e", 0.446, 0.1099, 0.7466]], "relaxed_in": "r²SCAN+U (U = 3 eV on Cu)", "starting_structure": "a guess, made by putting other elements into another crystal's structure, and relaxing or resizing it with learned potentials"}, "ground_state": {"method": "r²SCAN+U", "program": "our DFT code", "energy_above_hull_meV_per_atom": 0, "magnetic_order": "antiferromagnetic"}, "run_times": {"this_property": ["Our DFT code, r²SCAN+U single point with Bader charges (58 atoms, 60 k-points, spin-polarised): 4.1 min on 16 vCPUs (AMD EPYC)."]}}